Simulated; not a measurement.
{"formula": "In4Se3", "space_group": "Pnnm", "property": "Seebeck coefficient against doping and temperature", "of": {"carriers": "electrons"}, "method": {"name": "Boltzmann equation at a constant relaxation time, on HSE06's bands with spin–orbit coupling, as our own script fitted them to its levels and r²SCAN's", "program": "The DFT code and BoltzTraP2 26.3.1", "known_error": "In our tests on 16 doped crystals with gaps under 1 eV in r²SCAN, it missed 66 measured coefficients by 20 μV/K in the median, and nine in ten by under 70. Our checks add no k-points between the lines that a note describes, so a value can occasionally be off by several times what they show, above all where many bands cross near an edge, as in a supercell."}, "notes": ["Each mass is that of one parabolic band with as many electrons and the same conductivity or Seebeck coefficient. Those are of the electrons alone, and count the undoped crystal's own among them.", "The values without an axis are for grains of all orientations side by side.", "While one sign of carrier conducts, the coefficient depends on how the relaxation time changes with energy, and not on its length. The second set of values has scattering in proportion to the density of states, which in doped crystals missed measurements by more, nearly always falling short, and sometimes had the wrong sign.", "Doping only moves the Fermi level in the static crystal's bands, which is crude at 10²¹ per cm³. Phonon drag and polarons are left out, and whether the crystal can be so doped or so heated isn't calculated."], "caution": "Some of these results are doubtful; see the notes after them.", "structure": {"cell": {"a": 12.369, "b": 15.302, "c": 4.099}, "sites": [["In", "4g", 0.0251, 0.1865, 0], ["In", "4g", 0.1048, 0.4253, 0], ["In", "4g", 0.1434, 0.0327, 0], ["In", "4g", 0.1607, 0.7099, 0], ["Se", "4g", 0.3432, 0.4241, 0], ["Se", "4g", 0.3484, 0.0957, 0], ["Se", "4g", 0.3609, 0.7704, 0]], "relaxed_in": "r²SCAN+rVV10", "starting_structure": "a calculated one from the Materials Project"}, "values": {"net_doping_per_cm3": [1e+18, 1e+19, 1e+20, 1e+21], "seebeck_coefficient_microvolt_per_K": {"300 K": [-280, -107, -45, null], "600 K": [-372, -190, -92, null], "900 K": [-352, -260, -135, null]}, "seebeck_coefficient_with_scattering_by_density_of_states_microvolt_per_K": {"300 K": [-248, -79, 11, null], "600 K": [-322, -134, -4, null], "900 K": [-325, -175, -25, null]}, "seebeck_coefficient_by_axis_microvolt_per_K": {"a": {"300 K": [-285, -106, -45, null], "600 K": [-369, -183, -93, null], "900 K": [-369, -254, -141, null]}, "b": {"300 K": [-271, -109, -45, null], "600 K": [-377, -201, -90, null], "900 K": [-315, -270, -132, null]}, "c": {"300 K": [-284, -105, -47, null], "600 K": [-369, -183, -92, null], "900 K": [-382, -253, -134, null]}}, "conductivity_over_relaxation_time_1e18_per_ohm_m_s": {"300 K": [0.17, 1.6, 15, null], "600 K": [0.16, 1.6, 14, null], "900 K": [0.21, 1.5, 13, null]}, "conductivity_over_relaxation_time_by_axis_1e18_per_ohm_m_s": {"a": {"300 K": [0.17, 1.6, 12, null], "600 K": [0.16, 1.5, 12, null], "900 K": [0.19, 1.4, 12, null]}, "b": {"300 K": [0.19, 1.7, 19, null], "600 K": [0.17, 1.7, 18, null], "900 K": [0.24, 1.7, 16, null]}, "c": {"300 K": [0.17, 1.6, 12, null], "600 K": [0.16, 1.5, 12, null], "900 K": [0.18, 1.4, 12, null]}}, "undoped_seebeck_coefficient_microvolt_per_K": {"300 K": -242, "600 K": -163, "900 K": -187}, "undoped_seebeck_coefficient_with_scattering_by_density_of_states_microvolt_per_K": {"300 K": -701, "600 K": -395, "900 K": -301}, "undoped_seebeck_coefficient_by_axis_microvolt_per_K": {"a": {"300 K": -510, "600 K": -295, "900 K": -255}, "b": {"300 K": null, "600 K": null, "900 K": -74}, "c": {"300 K": -802, "600 K": -414, "900 K": -304}}, "undoped_conductivity_over_relaxation_time_1e18_per_ohm_m_s": {"300 K": 1.3e-05, "600 K": 0.0099, "900 K": 0.12}, "undoped_conductivity_over_relaxation_time_by_axis_1e18_per_ohm_m_s": {"a": {"300 K": 1.1e-05, "600 K": 0.0083, "900 K": 0.1}, "b": {"300 K": 2e-05, "600 K": 0.014, "900 K": 0.16}, "c": {"300 K": 9.1e-06, "600 K": 0.0073, "900 K": 0.094}}, "undoped_carriers_of_each_sign_per_cm3": {"300 K": 47000000000000.0, "600 K": 3.9e+16, "900 K": 5.4e+17}, "fermi_level_above_the_conduction_band_bottom_eV": {"300 K": [-0.02, 0.08, 0.34, null], "600 K": [-0.1, 0.05, 0.31, null], "900 K": [-0.18, 0.0, 0.28, null]}, "conductivity_mass_in_electron_masses": {"300 K": [0.16, 0.17, 0.19, null], "600 K": [0.17, 0.18, 0.2, null], "900 K": [0.18, 0.19, 0.21, null]}, "seebeck_mass_in_electron_masses": {"300 K": [0.19, 0.18, 0.33, null], "600 K": [0.2, 0.2, 0.35, null], "900 K": [0.23, 0.25, 0.38, null]}, "highest_power_factor_over_relaxation_time_1e10_W_per_m_K2_s": {"300 K": 4.7, "600 K": 17, "900 K": 33}, "doping_at_that_power_factor_per_cm3": {"300 K": 3e+20, "600 K": 3e+20, "900 K": 4e+20}, "seebeck_coefficient_at_that_power_factor_microvolt_per_K": {"300 K": -36, "600 K": -67, "900 K": -92}, "with_a_coefficient_of_at_least_100_microvolt_per_K": {"highest_power_factor_over_relaxation_time_1e10_W_per_m_K2_s": {"300 K": 2.0, "600 K": 9.8, "900 K": 32}, "doping_at_that_power_factor_per_cm3": {"300 K": 6e+18, "600 K": 7e+19, "900 K": 3e+20}, "seebeck_coefficient_at_that_power_factor_microvolt_per_K": {"300 K": -145, "600 K": -101, "900 K": -101}}, "gap_of_these_bands_eV": 0.59}, "ground_state": {"method": "r²SCAN+rVV10", "program": "dft", "energy_above_hull_meV_per_atom": 9, "magnetic_order": "none"}, "notes_on_the_results": {"notes": ["The bands are r²SCAN's, corrected by a fit to HSE06's own levels at 34 k-points. Near the edges the fit misses a point that is left out of it by about 3 meV, on average.", "The bands have a gap of 0.59 eV, against a gap of 0.42 eV in r²SCAN with spin–orbit coupling. HSE06 was made self-consistent on a thin k-mesh, which can widen a narrow gap by about 0.05 eV.", "The sums count the calculated bands' states within 1.2 eV of the band edges, with BoltzTraP2's limit on the Fermi function's argument (fd._FD_XMAX) set to 60. For the second set, our script finds the mean squared velocity at each energy in bins of 0.005 meV, on up to eight randomly shifted k-meshes.", "BoltzTraP2 interpolated the bands from 509 k-points that symmetry leaves distinct, and misses further points near the edges by about 3 meV. The crystal's lattice planes lie up to 15.3 Å apart, so each k-point near a band edge was put on a line of 16 across the zone, at right angles to those planes. As a check, the sums were repeated with lines of half as many, and with a Fourier series that is smoother from one line to the next, each time with other random shifts. That changes the given tables of Seebeck coefficients and conductivities by 5% or less, with a coefficient's size taken as at least 86 μV/K and at most 500. Any that it changes by over 5%, or doesn't give, is null, as is an axis's coefficient wherever its conductivity is. So is any mass or power factor that rests on one, or itself changes by over 10%, or whose best doping isn't settled.", "The undoped crystal's own electrons and holes change the coefficient by 10 μV/K or more up to 10¹⁸ per cm³ at 900 K, and the second set's often at heavier doping and lower temperature too. Those values hang on the gap, and on giving electrons and holes the same relaxation time.", "The undoped values hang on the gap, and the coefficient above all on the assumption that electrons and holes have the same relaxation time. At 300 and 600 K they hold only for a perfect crystal, since a real one's defects can outnumber so few carriers.", "A Seebeck coefficient is also null where the Fermi level would lie over 0.5 eV beyond the gap, which wasn't calculated.", "The highest power factor is sought among the dopings of 10¹⁷ to 10²¹ per cm³ that give the coefficient the carriers' own sign, and leave the Fermi level within 0.5 eV of the gap. At 300 and 600 K it is still rising at one of those limits. At 300, 600 and 900 K its coefficient is under 100 μV/K in size, so the carriers' own conduction of heat would leave a poor thermoelectric.", "The remaining notes are on the crystal's structure and ground state.", "In r²SCAN+rVV10, a gap as narrow as this crystal's is often half the real one, or less."]}, "run_times": {"this_property": ["r²SCAN single point (28 atoms, 12 k-points): 23 s on 4 vCPUs (AMD EPYC).", "r²SCAN single point (28 atoms, 60 k-points): 19 s on 16 vCPUs (AMD EPYC).", "r²SCAN single point with band energies, 4 runs (28 atoms, 32 k-points): from 16 s (bands at 7 k-points) to 42 s (bands at 70 k-points) on 16 vCPUs (AMD EPYC), summing to 95 s.", "r²SCAN+SOC single point with band energies, 17 runs (28 atoms, 24 k-points): from 49 s (bands at 4 k-points) to 7.9 min (bands at 38 k-points) on 16 vCPUs, summing to 51 min.", "Gaussian-process model of a hybrid's correction to the bands, 3 runs: 1 to 2 s each on 4 vCPUs (AMD EPYC), summing to 5 s.", "HSE06+SOC single point with band energies, 5 runs (28 atoms, 6 k-points, bands at 6 k-points, light settings): 4.1 to 13 min each on 32 vCPUs, summing to 45 min.", "BoltzTraP2, band interpolation and Boltzmann transport, 3 runs (28 atoms, 15 bands): from 14 s (509 irreducible k-points) to 17 s (383 irreducible k-points) on 4 vCPUs (AMD EPYC), summing to 48 s.", "Together these used 38 vCPU-hours."]}}